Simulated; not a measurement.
{"formula": "SrC2", "space_group": "Immm", "property": "Bader charges", "method": {"name": "r²SCAN, with Bader's analysis of the density", "program": "our DFT code", "known_error": "In our tests on over 100 crystals, our DFT code's and VASP's mean charges of an element differed by 0.01 e in the median, and by about 0.3 e at most, in perchlorates, where our DFT code's match a calculation with all the electrons."}, "notes": ["A Bader charge is not an oxidation state: in a salt it's usually smaller, and in an alloy it also counts how the atoms share the space.", "Our own script averages the atoms' charges, and gives any maximum of the density on a bond between two like atoms of a non-metal or metalloid to those atoms.", "The remaining notes are on the crystal's structure and ground state.", "The gap in r²SCAN is typically 20 to 30% too narrow, by our tests."], "structure": {"cell": {"a": 4.078, "b": 5.068, "c": 5.685}, "sites": [["Sr", "2a", 0, 0, 0], ["C", "4h", 0, 0.1234, 0.5]], "relaxed_in": "r²SCAN", "starting_structure": "a calculated one from the Alexandria database"}, "values": {"mean_charges_e": {"Sr": 1.59, "C": -0.8}, "mean_basin_volumes_Å3": {"Sr": 18.8, "C": 20.0}}, "ground_state": {"method": "r²SCAN", "program": "our DFT code", "energy_above_hull_meV_per_atom": 16, "magnetic_order": "none"}, "notes_on_the_results": {"notes": ["The remaining notes are on the crystal's structure and ground state.", "Another structure of this formula, one from the Materials Project in space group C2/c, lies 9 meV per atom below the crystal."]}, "run_times": {"this_property": ["Our DFT code, r²SCAN single point with Bader charges (3 atoms, 9×9×9 k-mesh): 5 s on 4 vCPUs (Intel Xeon)."]}}